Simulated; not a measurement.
{"property": "formation energy and charge levels of a defect in a 2D semiconductor or insulator", "host": "monolayer SnS₂ (1T)", "formula": "SnS2", "defect": "an adatom of Hf", "symbol": "Hf_ad", "series": ["Adatoms on monolayer SnS₂, with what is put in changing", "Monolayers with Hf as an adatom, with the host changing"], "method": "Plane-wave PAW DFT in our DFT code, on a free-standing monolayer that repeats only in its plane, with no symmetry and no vibrations. r²SCAN+rVV10 made 106 rough relaxations in a cell of 36 sites at one k-point, from different sites, remade bonds, random moves and net spins, and from the lowest neutral shapes among 120 relaxations in the learned potential PET-MAD and in another. r²SCAN+rVV10 relaxed the lowest few at each charge in the main cell of 108 sites at Γ, and HSE06, which has no dispersion here, relaxed the lowest few of those, and each charge's shape at the next. r²SCAN+rVV10 also tried HSE06's lowest. rev-vdW-DF2 relaxed only r²SCAN+rVV10's lowest, or failing that HSE06's. Each of these three functionals has its own lattice, which is held. Forces were brought under 0.025 eV/Å. The charges from −2 to +2 were tried. The screened hybrid is a single point on HSE06's structure. It is r²SCAN with a share of exact exchange that follows the sheet's calculated screening, from 13% at short range to 100% at long range. Spin–orbit coupling is only in the values that name it, which are single points with any moment along the normal. Each listed charge's lowest state in the main cell was tested by our DFT code's search for lower electronic states. A charged cell is corrected to a lone defect by our own form of the dielectric-slab correction (after Komsa and others, Phys. Rev. X 4, 031044), with r²SCAN+rVV10's static polarisabilities and the far atoms' potentials. The large cell has 192 sites.", "lab_check_and_known_error": "This kind missed its lab check for levels, sites and ionisation energies, and passed it for the type of doping. The levels were measured by tunnelling in Mo and W dichalcogenides on substrates, while these sheets are free, and are themselves uncertain by 0.1 to 0.35 eV. With spin–orbit shifts added, HSE06's one-electron levels missed 21 measured depths by 0.30 eV on average (14% of the gap, against a mark of 10%), mostly by being shallower, and ordered 87% of clearly different pairs rightly. Its charge transition levels missed 12 by 0.29 eV (15%), the screened hybrid's by 0.27 (14%), and both ordered only 55% rightly. HSE06 had the measured type of doping in 24 of 26 cases, and the site, shape or spin in 10 of 14, some of them measured on thicker crystals, and two hosts' ionisation energies missed by 3% on average. Before doubtful measurements were set aside those were 25 of 29, 10 of 15 and, for three hosts, 6%. No formation energy was checked against a measurement. In r²SCAN+rVV10, and mostly in Mo and W dichalcogenides, a cell about twice as large moved formation energies and levels by 0.02 eV on average (under 1% of the mean energy or gap), though a shallow carrier's can move by 0.2. In that functional VASP repeated 49 formation energies to 0.02 eV on average (0.7% of their mean size), and 99 levels to under 0.01 eV (0.3% of the gap). In 59 cases from across this kind, a search with three times the starts found an HSE06 state that was over 0.1 eV lower (4% of a typical gap) at 10 of 195 charges, by up to 0.85 eV, though at none in a Mo or W dichalcogenide.", "definitions": "A defect counts as named while its guests stay near their sites and no other atom leaves its own by most of a bond. Other defects of the same atoms, such as swaps, weren't searched in full. Charge transition levels are thermodynamic, between the lowest shapes and spins found at each charge, and include the weakly screened energy of charging a sheet in vacuum. Of the band gaps, only the screened hybrid's and G₀W₀'s have that energy too, so a level just beyond another method's edge (a negative depth) can be inside a free sheet's gap. The screened hybrid's depths can be a few tenths of an eV too large, as its gap is mostly wider than G₀W₀'s and lacks spin–orbit coupling. A substrate or a dielectric would narrow the gap, and make donors and acceptors shallower. A carrier spreads over the cell if its mean weight on the outer half of the atoms is over 60% of that on all. A charge that is only such a carrier isn't counted, and a method that doesn't hold a charge has no value for its levels. A defect that is positive at mid-gap acts as a donor, and one that is negative as an acceptor, while a neutral one may still be a deep trap. There two charges are given where a level lies within 0.1 eV, and a neutral defect's spread carrier counts as given up. The screening length is 2π times the in-plane polarisability. One-electron levels are Kohn–Sham eigenvalues above that method's valence band, aligned by the far atoms with no charge correction. They're among the ten bands on either side of the last filled one, less those that spread over the cell. Without spin or spin–orbit coupling each holds two electrons. HSE06's solid reservoirs have r²SCAN+rVV10's cells, which are scaled to its own minimum unless they hold layers, chains or molecules. In a limit that is rich in one of the host's elements, the monolayer sets the other's, and no further compound is considered. A method in which the monolayer is unstable against its elements has no such limits. Heights count from the bent sheet, and nearest atoms are in Å from the defect's middle, with z along the normal. Moments are Hirshfeld's. A small v is a vacancy.", "notes": ["In HSE06 and r²SCAN+rVV10 neutral Hf_ad is metastable, since the same atoms are lower as another defect, which is described at the end. No barrier between them was calculated, and no other neutral value is of that form.", "In HSE06 and the screened hybrid the charge -1 is stable over less than 0.15 eV, which is within the method's error."], "host_values": {"lattice_constants_Å": {"HSE06": [3.66], "r²SCAN+rVV10": [3.655], "rev-vdW-DF2": [3.683]}, "bonds_in_HSE06_Å": {"Sn–S": [2.56]}, "band_gap_eV": {"HSE06": 2.52, "screened hybrid": 3.58, "r²SCAN+rVV10": 1.95, "rev-vdW-DF2": 1.48, "r²SCAN+rVV10 with spin–orbit coupling": 1.96, "G₀W₀ from r²SCAN, on HSE06's structure": 3.38}, "valence_band_from_the_vacuum_eV": {"HSE06": -7.44, "screened hybrid": -8.03, "r²SCAN+rVV10": -7.11, "rev-vdW-DF2": -6.95, "r²SCAN+rVV10 with spin–orbit coupling": -7.11}, "static_screening_length_in_r²SCAN+rVV10_Å": 46.2, "carriers_trapped_by_the_perfect_sheet": {"about": "In the same cells and methods, the sheet with no defect was searched for a pair of holes or of electrons that traps itself, from joined atoms and broken bonds, and in HSE06 for a single carrier, from a few distortions. A positive depth means that they are lower trapped than in the band, and a negative one that the state is metastable. No barrier to trapping was calculated, and none of this was checked against a measurement.", "states": [{"carriers": "two holes", "structure_in_HSE06": "Of the host's atoms, these have drawn together: S–S from 3.66 to 2.11 Å. Of the host's atoms, these have drawn apart: S–Sn from 2.56 to 3.73 Å and S–Sn from 2.56 to 3.74 Å. The sheet bends by 0.2 Å across the cell.", "transition": "(+2/0)", "above_the_valence_band_eV": {"HSE06": 0.08, "screened hybrid": 0.51, "r²SCAN+rVV10": -0.37}}]}, "formation_energy_eV_per_formula_unit": {"HSE06": -1.36, "r²SCAN+rVV10": -1.38, "rev-vdW-DF2": -1.11}}, "formation_energy_when_neutral_eV": {"caution": "Some of these results are doubtful; see the notes after them.", "from hcp Hf": {"HSE06": 0.06, "r²SCAN+rVV10": -0.1, "rev-vdW-DF2": -0.7, "r²SCAN+rVV10 in the large cell": -0.01}, "notes_on_the_results": {"caution": ["The defect overlaps its images, so this value depends on the cell's size. In r²SCAN+rVV10 it moves by +0.22 eV from Γ to the zone's boundary. At the charge 0 the adatom has sunk in and pushed the atom under it towards the other face, nearly as a split interstitial, so this isn't a plain adatom's value. In rev-vdW-DF2 a carrier spreads over the cell, unlike in HSE06. At the charge 0 the same atoms were 2.6 eV lower as another defect, in HSE06, which isn't counted."]}}, "energy_released_as_the_free_neutral_atom_joins_the_sheet_eV": {"HSE06": 6.05, "r²SCAN+rVV10": 6.79, "rev-vdW-DF2": 7.18, "r²SCAN+rVV10 in the large cell": 6.69}, "charge_with_the_Fermi_level_at_mid_gap": {"HSE06": "+2 or +1", "screened hybrid": "+2", "r²SCAN+rVV10": "+1", "rev-vdW-DF2": "+1"}, "charges_stable_within_the_gap": {"HSE06": [2, 1, 0, -1, -2], "screened hybrid": [2, 1, 0, -1, -2]}, "charge_transition_levels": [{"transition": "(+2/+1)", "caution": "Some of these results are doubtful; see the notes after them.", "from_the_vacuum_eV": {"HSE06": -6.1, "screened hybrid": -6.12, "r²SCAN+rVV10": -6.29, "rev-vdW-DF2": -6.53, "r²SCAN+rVV10 with spin–orbit coupling": -6.28, "r²SCAN+rVV10 in the large cell": -6.25}, "above_the_valence_band_eV": {"HSE06": 1.34, "screened hybrid": 1.9, "r²SCAN+rVV10": 0.83, "rev-vdW-DF2": 0.41, "r²SCAN+rVV10 with spin–orbit coupling": 0.83, "r²SCAN+rVV10 in the large cell": 0.87}, "below_the_conduction_band_eV": {"HSE06": 1.18, "screened hybrid": 1.68, "r²SCAN+rVV10": 1.12, "rev-vdW-DF2": 1.07, "r²SCAN+rVV10 with spin–orbit coupling": 1.13, "r²SCAN+rVV10 in the large cell": 1.08}, "notes_on_the_results": {"caution": ["At the charges +2 and +1 the adatom has sunk in and pushed the atom under it towards the other face, nearly as a split interstitial, so this isn't a plain adatom's value. In rev-vdW-DF2 a carrier spreads over the cell, unlike in HSE06."]}}, {"transition": "(+1/0)", "caution": "Some of these results are doubtful; see the notes after them.", "from_the_vacuum_eV": {"HSE06": -5.51, "screened hybrid": -5.51, "r²SCAN+rVV10": -5.68, "rev-vdW-DF2": -5.95, "r²SCAN+rVV10 with spin–orbit coupling": -5.68, "r²SCAN+rVV10 in the large cell": -5.65}, "above_the_valence_band_eV": {"HSE06": 1.93, "screened hybrid": 2.52, "r²SCAN+rVV10": 1.43, "rev-vdW-DF2": 0.99, "r²SCAN+rVV10 with spin–orbit coupling": 1.43, "r²SCAN+rVV10 in the large cell": 1.47}, "below_the_conduction_band_eV": {"HSE06": 0.59, "screened hybrid": 1.07, "r²SCAN+rVV10": 0.52, "rev-vdW-DF2": 0.49, "r²SCAN+rVV10 with spin–orbit coupling": 0.53, "r²SCAN+rVV10 in the large cell": 0.49}, "notes_on_the_results": {"caution": ["The defect overlaps its images, so this value depends on the cell's size. In r²SCAN+rVV10 it moves by +0.13 eV from Γ to the zone's boundary. At the charges +1 and 0 the adatom has sunk in and pushed the atom under it towards the other face, nearly as a split interstitial, so this isn't a plain adatom's value. In rev-vdW-DF2 a carrier spreads over the cell, unlike in HSE06. At the charge 0 the same atoms were 2.6 eV lower as another defect, in HSE06, which isn't counted."]}}, {"transition": "(0/-1)", "caution": "Some of these results are doubtful; see the notes after them.", "from_the_vacuum_eV": {"HSE06": -5.11, "screened hybrid": -5.25, "r²SCAN+rVV10": -4.88, "rev-vdW-DF2": -4.8, "r²SCAN+rVV10 with spin–orbit coupling": -4.88, "r²SCAN+rVV10 in the large cell": -4.97}, "above_the_valence_band_eV": {"HSE06": 2.34, "screened hybrid": 2.77, "r²SCAN+rVV10": 2.24, "rev-vdW-DF2": 2.14, "r²SCAN+rVV10 with spin–orbit coupling": 2.23, "r²SCAN+rVV10 in the large cell": 2.15}, "below_the_conduction_band_eV": {"HSE06": 0.19, "screened hybrid": 0.81, "r²SCAN+rVV10": -0.28, "rev-vdW-DF2": -0.66, "r²SCAN+rVV10 with spin–orbit coupling": -0.27, "r²SCAN+rVV10 in the large cell": -0.19}, "notes_on_the_results": {"caution": ["The defect overlaps its images, so this value depends on the cell's size. In r²SCAN+rVV10 it moves by -0.20 eV from Γ to the zone's boundary. At the charge 0 the adatom has sunk in and pushed the atom under it towards the other face, nearly as a split interstitial, so this level may join two forms. In rev-vdW-DF2 a carrier spreads over the cell, unlike in HSE06. At the charge -1 the carrier is lower when spread over the cell in r²SCAN+rVV10, where a higher state that holds it is counted. At the charge 0 the same atoms were 2.6 eV lower as another defect, in HSE06, which isn't counted."]}}, {"transition": "(-1/-2)", "caution": "Some of these results are doubtful; see the notes after them.", "from_the_vacuum_eV": {"HSE06": -5.08, "screened hybrid": -5.11, "r²SCAN+rVV10": -4.98, "rev-vdW-DF2": -5.02, "r²SCAN+rVV10 with spin–orbit coupling": -4.99, "r²SCAN+rVV10 in the large cell": -5.0}, "above_the_valence_band_eV": {"HSE06": 2.36, "screened hybrid": 2.91, "r²SCAN+rVV10": 2.13, "rev-vdW-DF2": 1.92, "r²SCAN+rVV10 with spin–orbit coupling": 2.12, "r²SCAN+rVV10 in the large cell": 2.11}, "below_the_conduction_band_eV": {"HSE06": 0.16, "screened hybrid": 0.67, "r²SCAN+rVV10": -0.18, "rev-vdW-DF2": -0.44, "r²SCAN+rVV10 with spin–orbit coupling": -0.17, "r²SCAN+rVV10 in the large cell": -0.16}, "notes_on_the_results": {"caution": ["At the charge -1 the carrier is lower when spread over the cell in r²SCAN+rVV10, where a higher state that holds it is counted."]}}], "agreement_of_the_methods": "HSE06, r²SCAN+rVV10 and rev-vdW-DF2 disagree on the sign of the formation energy from the elements, and span 0.76 eV, or 109% of the largest. HSE06, screened hybrid, r²SCAN+rVV10 and rev-vdW-DF2 disagree on its charge at mid-gap, though a level lies close to there. From the vacuum, the 4 functionals' (+2/+1) levels span 0.43 eV, or 17% of HSE06's gap. From the vacuum, the 4 functionals' (+1/0) levels span 0.44 eV, or 17% of HSE06's gap. From the vacuum, the 4 functionals' (0/-1) levels span 0.45 eV, or 18% of HSE06's gap. From the vacuum, the 4 functionals' (-1/-2) levels span 0.13 eV, or 5% of HSE06's gap.", "states": [{"charge": 2, "method": "HSE06", "net_spin_μB": 0, "structure": "One Hf lies 0.69 Å beyond the sheet's outer plane of atoms, in line with a site of Sn along the normal, with 3 S at 2.38 Å and 1 Sn at 2.77 Å. Of the host's atoms, these have drawn apart: S–Sn from 2.56 to 3.33 Å (×3).", "Bader_charges_e": ["Hf +1.96"], "one_electron_levels_in_the_gap_eV": {"HSE06": ["0.19: filled, 59% on S, 21% on Hf, 21% on Sn", "2.34 (×2): empty, 64% on S, 33% on Sn"], "r²SCAN+rVV10 with spin–orbit coupling": ["0.11 (×2): filled", "1.77 (×4): empty"]}, "charge_correction_eV": 2.61, "nearest_atoms": ["Hf 0.00 0.00 2.12", "S 2.03 -1.17 1.71", "S 0.00 2.35 1.71", "S -2.03 -1.17 1.71", "Sn 0.00 0.00 -0.64"]}, {"charge": 1, "method": "HSE06", "net_spin_μB": 1, "structure": "One Hf lies 0.67 Å beyond the sheet's outer plane of atoms, in line with a site of Sn along the normal, with 3 S at 2.37 (×2) and 2.39 Å and 1 Sn at 2.77 Å. Of the host's atoms, these have drawn apart: S–Sn from 2.56 to 3.34 Å (×2) and S–Sn from 2.56 to 3.37 Å.", "largest_moments_μB": ["Sn 0.07", "Sn 0.07", "Hf 0.07"], "Bader_charges_e": ["Hf +1.93"], "one_electron_levels_in_the_gap_eV": {"HSE06": ["0.21: up, filled, 57% on S, 22% on Hf, 21% on Sn", "2.12: up, filled, 63% on S, 32% on Sn, 5% on Hf", "0.23: down, filled, 58% on S, 22% on Hf, 21% on Sn"], "r²SCAN+rVV10 with spin–orbit coupling": ["0.11 (×2): filled", "1.69: filled", "1.76: empty"]}, "charge_correction_eV": 0.72, "nearest_atoms": ["Hf 0.00 0.00 2.10", "S -2.05 -1.12 1.72", "S -0.06 2.34 1.72", "S 2.05 -1.18 1.73", "Sn 0.00 0.00 -0.67"]}, {"charge": 0, "method": "HSE06", "net_spin_μB": 0, "structure": "One Hf lies 0.63 Å beyond the sheet's outer plane of atoms, in line with a site of Sn along the normal, with 3 S at 2.36 (×2) and 2.40 Å and 1 Sn at 2.77 Å. Of the host's atoms, these have drawn apart: S–Sn from 2.56 to 3.39 Å (×3).", "Bader_charges_e": ["Hf +1.91"], "one_electron_levels_in_the_gap_eV": {"HSE06": ["0.23: filled, 57% on S, 22% on Hf, 21% on Sn", "2.08: filled, 63% on S, 33% on Sn"], "r²SCAN+rVV10 with spin–orbit coupling": ["0.12 (×2): filled", "1.67 (×2): filled"]}, "nearest_atoms": ["Hf 0.00 0.00 2.05", "S -0.11 2.34 1.73", "S -2.08 -1.07 1.73", "S 2.06 -1.19 1.70", "Sn 0.00 0.00 -0.72"], "next_states_found": [{"higher_by_eV": {"HSE06": 0.07}, "net_spin_μB": 2, "structure": "One Hf lies 0.63 Å beyond the sheet's outer plane of atoms, in line with a site of Sn along the normal, with 3 S at 2.38 Å and 1 Sn at 2.77 Å. Of the host's atoms, these have drawn apart: S–Sn from 2.56 to 3.39 Å (×3)."}, {"higher_by_eV": {"HSE06": 0.52}, "net_spin_μB": 2, "structure": "One Hf lies 0.22 Å beyond the sheet's outer plane of atoms, in line with a site of S on the sheet's far side along the normal, with 3 S at 2.40 (×2) and 2.42 Å and 3 Sn at 2.84 and 2.99 (×2) Å. Of the host's atoms, these have drawn apart: S–Sn from 2.56 to 3.12 Å (×2), S–Sn from 2.56 to 3.16 Å (×2), S–Sn from 2.56 to 3.28 Å and S–Sn from 2.56 to 3.29 Å."}]}, {"charge": -1, "method": "HSE06", "net_spin_μB": 1, "structure": "One Hf lies 0.09 Å beyond the sheet's outer plane of atoms, in line with a site of S on the sheet's far side along the normal, with 3 S at 2.43 Å and 3 Sn at 2.88 Å. Of the host's atoms, these have drawn apart: S–Sn from 2.56 to 3.30 Å (×5) and S–Sn from 2.56 to 3.31 Å.", "largest_moments_μB": ["S 0.55", "Hf 0.13", "Sn 0.05", "Sn 0.05"], "Bader_charges_e": ["Hf +1.87"], "one_electron_levels_in_the_gap_eV": {"HSE06": ["0.14 (×2): up, filled, 91% on S, 7% on Sn", "0.23: up, filled, 94% on S, 5% on Sn", "0.86: up, filled, 64% on S, 20% on Sn, 15% on Hf", "0.90 (×2): up, filled, 66% on S, 24% on Sn, 10% on Hf", "0.19 (×2): down, filled, 92% on S, 7% on Sn", "0.23: down, filled, 94% on S, 5% on Sn", "1.05 (×2): down, filled, 64% on S, 25% on Sn, 10% on Hf", "2.24: down, empty, 71% on S, 24% on Sn, 6% on Hf"], "r²SCAN+rVV10 with spin–orbit coupling": ["0.18 (×2): filled", "0.21 (×2): filled", "0.26 (×2): filled", "0.83 (×2): filled", "0.85: filled", "0.96 (×2): filled", "1.69: empty"]}, "charge_correction_eV": 0.59, "nearest_atoms": ["Hf 0.00 0.00 1.47", "S 2.07 1.20 1.91", "S 0.01 -2.39 1.92", "S -2.07 1.20 1.92", "Sn -1.83 -1.06 -0.49", "Sn 1.83 -1.06 -0.49", "Sn 0.00 2.12 -0.49", "S 0.01 0.00 -2.23"], "next_states_found": [{"higher_by_eV": {"HSE06": 0.05}, "net_spin_μB": 1, "structure": "One S lies 1.33 Å outwards and 0.40 Å sideways from a site of S, with 2 Sn at 2.47 Å. From it, that site's other neighbours are 1 Sn at 3.99 Å. One Hf lies 1.44 Å from the sheet's middle plane, in a hollow, with 3 S at 2.36 and 2.47 (×2) Å and 3 Sn at 2.92 (×2) and 2.96 Å. Of the host's atoms, these have drawn together: Sn–Sn from 3.66 to 3.13 Å. Of the host's atoms, these have drawn apart: S–Sn from 2.56 to 3.45 Å, S–Sn from 2.56 to 3.46 Å, S–Sn from 2.56 to 3.54 Å, S–Sn from 2.56 to 3.55 Å and S–Sn from 2.56 to 3.79 Å, among others."}, {"higher_by_eV": {"HSE06": 0.14}, "net_spin_μB": 1, "structure": "One Hf lies 0.59 Å beyond the sheet's outer plane of atoms, in line with a site of Sn along the normal, with 3 S at 2.33, 2.36 and 2.43 Å and 1 Sn at 2.80 Å. Of the host's atoms, these have drawn apart: S–Sn from 2.56 to 3.07 Å, S–Sn from 2.56 to 3.10 Å, S–Sn from 2.56 to 3.40 Å, S–Sn from 2.56 to 3.55 Å and S–Sn from 2.56 to 3.65 Å."}]}, {"charge": -2, "method": "HSE06", "net_spin_μB": 0, "structure": "One S lies 1.38 Å outwards and 0.45 Å sideways from a site of S, with 2 Sn at 2.49 Å. From it, that site's other neighbours are 1 Sn at 3.71 Å. One Hf lies 1.41 Å from the sheet's middle plane, in line with a site of S on the sheet's far side along the normal, with 3 S at 2.40 and 2.45 (×2) Å and 3 Sn at 2.87 and 2.92 (×2) Å. Of the host's atoms, these have drawn together: Sn–Sn from 3.66 to 3.11 Å. Of the host's atoms, these have drawn apart: S–Sn from 2.56 to 3.14 Å (×2), S–Sn from 2.56 to 3.51 Å (×2), S–Sn from 2.56 to 3.60 Å (×2) and S–Sn from 2.56 to 3.69 Å (×2).", "Bader_charges_e": ["S -0.95", "Hf +1.90"], "one_electron_levels_in_the_gap_eV": {"HSE06": ["0.12: filled, 86% on S, 11% on Sn", "0.30: filled, 90% on S, 8% on Sn", "0.36: filled, 94% on S, 5% on Sn", "0.54: filled, 90% on S, 7% on Sn", "0.60: filled, 76% on S, 16% on Sn, 9% on Hf", "0.88 (×2): filled, 60% on S, 29% on Sn, 10% on Hf"], "r²SCAN+rVV10 with spin–orbit coupling": ["0.16 (×2): filled", "0.40 (×4): filled", "0.62 (×2): filled", "0.66 (×2): filled", "0.81 (×4): filled"]}, "charge_correction_eV": 2.47, "nearest_atoms": ["S 0.00 -0.27 -2.92", "Hf 0.00 0.08 1.31", "Sn -1.56 -0.72 -1.03", "Sn 1.56 -0.72 -1.03", "S 0.00 -2.24 1.94", "S 2.00 1.39 1.85", "S -2.00 1.39 1.85", "Sn 0.00 2.41 -0.35", "S 1.82 -3.17 -1.48", "S -1.82 -3.17 -1.48", "S 3.77 0.30 -1.56", "S -3.77 0.30 -1.56", "S -1.97 3.42 -1.53", "S 1.97 3.42 -1.53"], "next_states_found": [{"higher_by_eV": {"HSE06": 0.06}, "net_spin_μB": 0, "structure": "One Hf lies 0.15 Å beyond the sheet's outer plane of atoms, in line with a site of S on the sheet's far side along the normal, with 3 S at 2.43 Å and 3 Sn at 2.91 Å. Of the host's atoms, these have drawn apart: S–Sn from 2.56 to 3.16 Å, S–Sn from 2.56 to 3.17 Å (×2) and S–Sn from 2.56 to 3.49 Å (×6). The sheet bends by 0.2 Å across the cell."}]}], "lowest_neutral_shapes_of_the_search": [{"method": "r²SCAN+rVV10, roughly, in the small cell", "above_the_lowest_eV": 0.0, "net_spin_μB": 0, "structure": "One Hf lies 0.23 Å beyond the sheet's outer plane of atoms, in a hollow, with 3 S at 2.35 and 2.46 (×2) Å and 3 Sn at 2.81 (×2) and 3.22 Å. Of the host's atoms, these have drawn apart: S–Sn from 2.57 to 3.16 Å (×2), S–Sn from 2.57 to 3.54 Å and S–Sn from 2.57 to 3.57 Å."}, {"method": "r²SCAN+rVV10, roughly, in the small cell", "above_the_lowest_eV": 0.01, "net_spin_μB": 0, "structure": "One Hf lies 0.07 Å beyond the sheet's outer plane of atoms, in a hollow, with 4 S at 2.37, 2.46 (×2) and 3.27 Å and 3 Sn at 2.78 (×2) and 3.12 Å. Of the host's atoms, these have drawn apart: S–Sn from 2.57 to 3.18 Å, S–Sn from 2.57 to 3.19 Å, S–Sn from 2.57 to 3.46 Å and S–Sn from 2.57 to 3.48 Å."}, {"method": "r²SCAN+rVV10, roughly, in the small cell", "above_the_lowest_eV": 0.01, "net_spin_μB": 0, "structure": "One Hf lies 1.35 Å from the sheet's middle plane, in line with a site of S on the sheet's far side along the normal, with 4 S at 2.38, 2.46 (×2) and 2.90 Å and 3 Sn at 2.76 (×2) and 3.05 Å. Of the host's atoms, these have drawn apart: S–Sn from 2.57 to 3.22 Å (×2) and S–Sn from 2.57 to 3.36 Å (×2)."}, {"method": "r²SCAN+rVV10, roughly, in the small cell", "above_the_lowest_eV": 0.01, "net_spin_μB": 0, "structure": "One Hf lies 0.61 Å beyond the sheet's outer plane of atoms, in line with a site of Sn along the normal, with 3 S at 2.32, 2.38 and 2.41 Å and 1 Sn at 2.79 Å. Of the host's atoms, these have drawn apart: S–Sn from 2.57 to 3.02 Å, S–Sn from 2.57 to 3.36 Å, S–Sn from 2.57 to 3.44 Å and S–Sn from 2.57 to 3.63 Å."}], "the_same_neutral_atoms_as_another_defect": {"lower_by_eV": {"HSE06": 2.57, "r²SCAN+rVV10": 2.45}, "method": "HSE06", "net_spin_μB": 0, "structure": "One Sn lies 1.62 Å beyond the sheet's outer plane of atoms, in line with a site of Sn along the normal, with 3 S at 2.58 (×2) and 2.67 Å and 1 Hf at 3.42 Å. One Hf lies 0.35 Å along the normal from a site of Sn, with 6 S at 2.45 (×2), 2.49, 2.66 (×2) and 2.69 Å and 5 Sn at 3.42 and 3.75 (×4) Å."}, "run_times": ["r²SCAN+rVV10 single point in our DFT code (36 atoms): 12 s on 4 vCPUs (AMD EPYC).", "r²SCAN+rVV10 rough relaxations of the search, up to eight in turn, in our DFT code, 20 runs (37 atoms): 52 to 2,544 s each on 4 vCPUs (AMD EPYC).", "relaxations with a learned potential, and not DFT (37 atoms): 14 s on one shared H100.", "relaxations with the learned potential PET-MAD, and not DFT (37 atoms): 154 s on 16 vCPUs (AMD EPYC).", "r²SCAN+rVV10 single point in our DFT code, 7 runs (108 to 109 atoms): 25 to 54 s each on 16 vCPUs (AMD EPYC).", "r²SCAN+rVV10 relaxation in our DFT code, 13 runs (109 atoms): 57 to 148 s each on 16 vCPUs (AMD EPYC).", "HSE06 single point in our DFT code (108 atoms): 14 s on one H100.", "HSE06 relaxation in our DFT code, 2 runs (109 atoms): 127 to 168 s each on 16 vCPUs (AMD EPYC).", "HSE06 relaxation in our DFT code, 13 runs (109 atoms): 15 to 39 s each on one H200.", "r²SCAN+rVV10 search for a lower electronic state in our DFT code, 6 runs (109 atoms): 99 to 161 s each on 16 vCPUs (AMD EPYC).", "HSE06 search for a lower electronic state in our DFT code, 6 runs (109 atoms): 32 to 78 s each on one H200.", "screened hybrid single point in our DFT code (108 atoms): 26 s on one H200.", "screened hybrid single point with a search for a lower electronic state in our DFT code, 5 runs (109 atoms): 33 to 91 s each on one H200.", "rev-vdW-DF2 single point in our DFT code (108 atoms): 23 s on 16 vCPUs (AMD EPYC).", "rev-vdW-DF2 relaxation with a search for a lower electronic state in our DFT code, 5 runs (109 atoms): 55 to 114 s each on 16 vCPUs (AMD EPYC).", "r²SCAN+rVV10 spin–orbit single point in our DFT code (108 atoms): 13 s on one H200.", "r²SCAN+rVV10 spin–orbit single point with a search for a lower electronic state in our DFT code, 5 runs (109 atoms): 15 to 25 s each on one H200.", "r²SCAN+rVV10 single point in our DFT code (192 atoms): 11 s on one H200.", "r²SCAN+rVV10 relaxation in our DFT code, 4 runs (193 atoms): 23 to 35 s each on one H200.", "HSE06 search for a lower electronic state in our DFT code, 2 runs (109 atoms): 1,407 to 2,237 s each on 16 vCPUs (Intel Xeon).", "r²SCAN+rVV10 relaxation in our DFT code (193 atoms): 26 s on one H100."]}